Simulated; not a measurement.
{"formula": "FePd5P", "space_group": "P4/mmm", "property": "relaxed structure and formation energy", "method": {"name": "r²SCAN", "program": "dft", "known_error": "On magnetic metals in our tests, it missed measured formation enthalpies by 0.08 eV per atom and volumes by 2% on average. Its competing phases and elements may have used any of our builds. Put on one zero, their energies agreed within 0.13 meV per atom in nine of ten, but about one magnetic run in fifty ended in another state."}, "notes": ["A learned potential took the relaxation's first steps, and DFT finished it. No distortion of lower symmetry was looked for, except any that an order of spins or orbitals brings, so the crystal may be unstable against one.", "The hull is built from a list of measured and predicted phases of these elements, in the same method. Most of those were relaxed by a learned potential and then loosely by DFT, which in a few left the potential's cell as it was.", "In our tests the cohesive energies of 22 transition metals missed by 0.4 eV per atom on average, and a compound carries its elements' errors in proportion.", "The states at the Fermi level are averaged over about 0.1 eV.", "A label such as Pd1 counts that element's sites, in the structure's order.", "Our list of phases has no other structure of this formula, so none was compared.", "r²SCAN puts the magnetic metals Cr, Fe and Co too low in energy beside many of their compounds, so one that has been made can seem unstable, most of all where that element is among its competing phases. In our tests, the formation energies of CoSb, Co₂P, Zr₂Co, HfCo₂, FeGe, FeSi and Cr₃Si lay about 0.1 to 0.2 eV per atom above measured ones, but those of Pt's alloys with Cr or Fe (CrPt₃, FePt, FePt₃ and Fe₃Pt) lay about as far below.", "r²SCAN can give a metal moments that are too large, or that the real one lacks, and can choose the wrong order."], "values": {"formation_energy_eV_per_atom": -0.379, "energy_above_hull_meV_per_atom": 0, "cohesive_energy_eV_per_atom": 4.46, "band_gap_eV": 0.0, "states_at_fermi_level_per_eV_per_atom": 0.26, "unenhanced_sommerfeld_coefficient_mJ_per_K2_per_mol_of_atoms": 0.61, "density_g_per_cm3": 10.01, "volume_Å3_per_atom": 14.67, "magnetic_order": "antiferromagnetic", "kind_of_order_is_decided_in_this_method": true, "net_moment_μB_per_formula_unit": 0.0, "dimensions_of_bonding": 3, "is_polar": false, "nearest_neighbours_Å": {"Pd–P": 2.41, "Fe–Pd": 2.75}, "neighbours": {"Fe": "12 Pd (4 at 2.75 and 8 at 2.77 Å) [cuboctahedron]", "Pd1": "4 Fe at 2.75 Å and 8 Pd at 2.77 Å [cuboctahedron]", "Pd2": "2 P at 2.41 Å (107° apart), 7 Pd (4 at 2.75, 2 at 2.77 and 1 at 2.86 Å) and 2 Fe at 2.77 Å", "P": "8 Pd at 2.41 Å [PPd₈ cube]"}, "shortest_distances_of_other_pairs_Å": {"Fe–Fe": 3.88}, "lowest_mixture_of_other_formulas": [{"formula": "Pd3P", "space_group": "Pnma", "share_of_atoms": 0.571, "formation_energy_eV_per_atom": -0.509, "structure_is_from": "the Materials Project"}, {"formula": "FePd2", "space_group": "I4/mmm", "share_of_atoms": 0.429, "formation_energy_eV_per_atom": -0.161, "structure_is_from": "Alexandria"}], "energy_above_that_mixture_meV_per_atom": -20}, "structure": {"cell": {"a": 3.884, "c": 6.807}, "sites": [["Fe", "1a", 0, 0, 0], ["Pd", "1c", 0.5, 0.5, 0], ["Pd", "4i", 0, 0.5, 0.2902], ["P", "1d", 0.5, 0.5, 0.5]], "relaxed_in": "r²SCAN", "before_relaxation": {"source": "a calculated one, made by putting other elements into a structure from the Materials Project or the Crystallography Open Database and relaxing it with the learned potential PET-OMat", "space_group": "P4/mmm", "cell": {"a": 3.921, "c": 6.833}, "sites": [["Fe", "1a", 0, 0, 0], ["Pd", "1c", 0.5, 0.5, 0], ["Pd", "4i", 0, 0.5, 0.2902], ["P", "1d", 0.5, 0.5, 0.5]]}}, "notes_on_the_results": {"notes": ["The formation energy is relative to ferromagnetic bcc Fe, fcc Pd (ferromagnetic in r²SCAN, unlike the real metal; the moments lower that metal by about 10 meV per Pd atom) and black P (measured enthalpies usually start from red P or else from white P, which lies higher).", "The relaxed crystal is itself among the listed phases, one from OQMD.", "Its electrons could fill whole bands, but these overlap the next by at least 0.97 eV."]}, "run_times": {"relaxation_and_ground_state": ["r²SCAN single point, 10 runs: from 7 s (7 atoms, 96 k-points, spin-polarised) to 25 s (14 atoms, 196 k-points, spin-polarised, light settings) on 4 vCPUs (AMD EPYC), summing to 2.8 min.", "r²SCAN single point, 3 runs (14 atoms, spin-polarised): from 12 s (216 k-points, light settings) to 13 s (250 k-points, light settings) on 16 vCPUs (AMD EPYC), summing to 37 s.", "r²SCAN relaxation, 3 runs (spin-polarised): from 10 s (7 atoms, 384 k-points, 5 steps) to 19 s (14 atoms, 486 k-points, 4 steps) on 16 vCPUs (AMD EPYC), summing to 45 s.", "r²SCAN single point with band energies (14 atoms, 486 k-points, bands at 123 k-points, spin-polarised): 25 s on 16 vCPUs (AMD EPYC).", "Together these used 40 vCPU-minutes."]}}